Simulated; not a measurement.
{"defect": "Ga in place of Al", "place": "0.9 Å into the amorphous Al₂O₃ from interface 2, the N face, (000-1), of GaN under Al₂O₃", "stack": "Al₂O₃ on GaN(0001)", "series": ["Ga on the Al site of amorphous Al₂O₃ in a stack of Al₂O₃ on GaN(0001), by its depth at interface 2, the N face, (000-1), of GaN under Al₂O₃"], "model": "The clean cell has 285 atoms and is 11.5 × 11.5 Å in the plane. It repeats 13 Å of GaN and 11 Å of amorphous Al₂O₃, with no vacuum. The cell is a periodic stack of 13 Å of GaN(0001), at its own r²SCAN lattice in the plane, and 11 Å of amorphous Al₂O₃, of about 3.2 g/cm³. The channel's two faces have 14 Ga–O, 12 N–Al, 3 N–H and 1 Ga–H bonds. The film has just enough oxygen to close every shell. The learned potentials NEP89 and PET-MAD melted the film and cooled it over about 110 ps, with restraints that kept the faces' chosen bonds, the layers and a small dipole, and hindered its crystallising. It was chosen from several such quenches for a clean gap and a weak field in the channel, in r²SCAN. r²SCAN made and undid 24 defects in it, to let it settle, and relaxed its atoms and its period. A real interface has many local structures, and this is only one model. The disorder of so small a cell leaves a built-in field of about 0.9 V/nm in the film, in HSE06, which shifts its levels with depth. The Al₂O₃ has partly ordered, following the crystal, with its O in five planes, so it is no true glass, though its band edges are taken as the glass's.", "method": "Plane-wave PAW DFT in our DFT code, with waves that fade out about a cutoff of 510 eV and end at 561, the one k-point (¼, ¼, ¼) and 0.01 eV of Gaussian smearing. The meta-GGA r²SCAN and the screened hybrid HSE06 each relaxed all the atoms, at a fixed lattice. The learned potential PET-MAD, which knows no charge, relaxed 50 starts near this site and proposed 12 forms. Rough neutral single points, and then the relaxed states' orbitals, suggested which charges could be stable with the Fermi level between about -1.3 and 4.1 eV on HSE06's scale below. No charge past ±4 was tried, nor past ±2 in a cell that differs from the clean one only by an O atom or an added H. r²SCAN relaxed the likeliest forms, and some that were built by rule, with the charge 0 or −1. In each charge that it held, it also relaxed any new form among the lowest two that another learned potential found from those forms and 32 or more distortions. That search had two rounds, whose starts and forms are counted together, repeats included. The second had more and other distortions, and handed up to twice as many forms to r²SCAN. HSE06 relaxed the lowest of them and further starts, with the charge 0 or −1. Each charge's lowest state was then solved again, in every functional, with a free spin and a search for lower electronic states. A charge counts only if it stays at the defect. Its periodic images are removed by this study's own solution of Komsa and Pasquarello's model, with a Gaussian charge and a fitted dipole between layers of calculated permittivity, lined up at the far atoms. As a check, HSE06 relaxed each state again in a cell of twice the area, without that search. A layer's band edges are calculated apart, in the same functional on a k-mesh, and lined up by the potential at its inner atoms. They are the bulk material's, and lack a thin layer's confinement, though a monolayer's are those of the lone sheet. A crystal's have r²SCAN's shift from spin–orbit coupling, which nothing else has, and a glass's lie in the tails of its bands. No energy has vibrations or temperature.", "known_errors": "Against 10 measured levels of dangling bonds at Si and SiC under SiO₂, HSE06 was 0.58 eV off on average (28% of the gap). That failed our check, as it did no better between like cases than predicting no change. On Si its +1/0 levels were on average 0.31 eV too low (28%), and its 0/−1 levels 0.13 eV too high (12%). On SiC those of a C adatom over a second-layer C, which may not be the measured centre, were 2.01 eV too high (62%). On the hollow site, which was tried afterwards, its +1/0 level was 0.43 eV too low (13%), and its 0/−1 level 0.92 eV too high (28%). Against 46 measured levels of main-group defects in bulk crystals, placed in the middle of such stacks' channels, HSE06 gave a value for 43, and was 0.13 eV off on average (7% of the gap). That missed our marks, but beat predicting no change between like cases. Against 24 measured levels of transition metals placed likewise, HSE06 was 0.18 eV off on average (13% of the gap). That passed our check. Against 9 measured levels in insulators, which are less surely assigned, HSE06 gave a value for 7, and was 0.54 eV off on average (8% of the insulator's calculated gap), mostly too low. That missed our marks, but beat predicting no change between like cases. Against 36 measured valence offsets at insulators, HSE06 was 0.73 eV off on average (36% of their size), mostly too low. That missed our marks, but beat predicting no change between like cases. HSE06's isotropic hyperfine couplings were a median of 22% from 9 measured ones. That missed our marks, but beat predicting no change between like cases. This stack's HSE06 barrier for holes from GaN into amorphous Al₂O₃, at its (0001) face, is 0.65 eV (60%) under the median of 5 laboratories' measurements, which span 1.4 eV. This stack's HSE06 barrier for holes from GaN into amorphous Al₂O₃, at its (000-1) face, is 0.56 eV (28%) under one laboratory's measurement. This stack's HSE06 barrier for electrons from GaN into amorphous Al₂O₃, at its (0001) face, is 0.40 eV (18%) under one laboratory's measurement. A 4×4 k-mesh moved r²SCAN's formation energies of seven defects by up to 0.03 eV (about 1%) in a stack on Si that is 12 Å wide, and a Si vacancy's by 0.18 eV (about 5%) in one of 11 Å. The search for forms had one round unless the method says two, and it can miss a lower one, above all in a glass. After one round, a harder search put some charge over 0.1 eV lower in r²SCAN in 18 of 70 random defects, by 0.55 eV on average (19% of those formation energies) and up to 1.3. After two, a third round did so in 8 of 50 others, by 0.47 eV on average (23% of those formation energies) and up to 1.0. A state with fewer than two unpaired electrons had our DFT code's light search for lower electronic states, and its standard one lowered none of 180 such states. In 139 defects, VASP's r²SCAN levels on the same structures differed by 0.02 eV on average (0.8% of the first layer's HSE06 gap).", "notes": ["None of the other charges that were tried gave HSE06 a deep level in that range. This cell can't show a shallow level.", "The defect may have further levels in its own layer's wider gap, since a charge whose orbital lies in the bands of GaN can't be kept on it here."], "conventions": "Edges, levels and orbitals count from each functional's own valence edge of GaN, where that layer comes nearest to the defect. A formation energy has the Fermi level there, and exchanges atoms with α-Ga and fcc Al. A solid element has its r²SCAN structure, a dense k-mesh, and no spin unless it's Cr, Mn, Fe, Co or Ni. A hybrid's energy for a metal is a doubtful zero, as the program often warned there of an unstable state, and its search lowered Co and Ni by 0.1 to 0.3 eV an atom. Atoms keep their numbers in the clean stack. The near atoms' places count from the defect's centre, with z across the layers. Each is at its periodic image nearest that, so a bond may cross the cell's edge. An IAO charge is an atom's charge in our DFT code's intrinsic atomic orbitals.", "the_site_in_the_clean_stack_in_HSE06": {"atoms": [{"atom": "Al179", "bonds_angstrom": ["O 1.705", "O 1.856", "O 1.858", "N 1.888"], "bond_angles_degrees": [100.8, 102.9, 106.2, 110.9, 113.0, 122.2], "iao_charge": 1.29}]}, "band_edges_eV": {"HSE06": {"GaN": {"valence": 0.0, "conduction": 3.21}, "amorphous Al₂O₃": {"valence": -1.34, "conduction": 4.09}}, "HISS": {"GaN": {"valence": 0.0, "conduction": 4.06}, "amorphous Al₂O₃": {"valence": -1.61, "conduction": 4.9}}, "TASK": {"GaN": {"valence": 0.0, "conduction": 3.11}, "amorphous Al₂O₃": {"valence": -1.17, "conduction": 4.94}}, "r²SCAN": {"GaN": {"valence": 0.0, "conduction": 2.36}, "amorphous Al₂O₃": {"valence": -1.08, "conduction": 3.3}}, "G₀W₀ from HSE06, in the bulk crystal, on HSE06's scale, with no like correction to the defect's levels": {"known_error": "G₀W₀'s edges aren't shown to be better than the hybrids'. It has no vertex terms or vibrations, its gap of Si is 1.41 eV, or 26% over the 1.12 measured at room temperature, and a start from r²SCAN made seven crystals' gaps 6 to 15% narrower.", "GaN": {"valence": -0.8, "conduction": 3.11}}}, "lowest held charges as the Fermi level rises through the gap of GaN": {"HSE06": ["0"], "HISS": ["0"], "TASK": ["0"], "r²SCAN": ["0"]}, "charge_states": [{"charge": "0", "formation_energy_eV": {"HSE06": 2.53, "HISS": 2.67, "r²SCAN": 2.62}, "in_HSE06": {"net_spin_moment_mu_B": 0, "atoms": [{"atom": "Ga286", "bonds_angstrom": {"O219": 1.779, "N10": 1.922, "O210": 1.935, "O285": 1.949}, "bond_angles_degrees": [100.3, 103.0, 106.7, 112.1, 114.0, 120.3], "iao_charge": 1.1}], "new_bonds_angstrom": {"N10–Ga286": 1.92, "O210–Ga286": 1.94, "O219–Ga286": 1.78, "O285–Ga286": 1.95}, "largest_move_of_a_host_atom_angstrom": {"within 5 Å": 0.13, "beyond": 0.05}, "included_correction_for_periodic_images_eV": 0.0, "near_atoms_angstrom": {"Ga286": [0.0, 0.0, 0.0], "O219": [-1.66, -0.08, -0.65], "N10": [0.09, -0.03, 1.92], "O210": [1.06, -1.54, -0.51], "O285": [0.65, 1.8, -0.35], "Ga25": [-1.3, 1.26, 2.45], "Al251": [-0.72, 3.04, -0.27], "Ga28": [1.84, 0.52, 2.54], "Al244": [1.56, -1.62, -2.24], "Ga24": [-0.34, -1.78, 2.63], "Al202": [-3.1, 0.83, -0.38], "Al259": [0.91, -3.13, 0.23], "H168": [-2.07, -2.35, 0.98], "O277": [2.26, 0.08, -2.42], "O258": [0.2, -0.94, -3.17], "Al226": [2.3, 2.41, 0.01], "H166": [3.14, -0.83, 0.94]}}, "change of HSE06's formation energy in a cell of twice the area, eV": 0.0}], "to_add_to_HSE06's_formation_energies_eV": {"with Al from amorphous Al₂O₃ that is in equilibrium with the element O": -7.49}, "charges_tried_and_not_held": {"HSE06": {"−1": "an electron lay in the stack's own empty states, wholly or in part"}, "r²SCAN": {"−1": "an electron lay in the stack's own empty states, wholly or in part"}}, "agreement_of_the_functionals": {"formation_energies_of_one_sign": "1 of 1"}, "run_times": ["r²SCAN relaxation in our DFT code, 6 runs (285 atoms): 92 to 903 s each on 16 vCPUs (AMD EPYC, Intel Xeon).", "search of the defect's forms with the learned potential PET-MAD, 2 runs (285 atoms): 294 to 387 s each on 16 vCPUs (AMD EPYC).", "r²SCAN single point with a search for lower states in our DFT code, 2 runs (285 atoms): 141 to 147 s each on 16 vCPUs (AMD EPYC).", "r²SCAN rough single points on the proposed forms in our DFT code, 2 runs (285 atoms): 92 to 205 s each on 16 vCPUs (AMD EPYC, Intel Xeon).", "relaxations with a learned potential, and not DFT, 2 runs (285 atoms): 7 to 13 s each on one shared H100.", "HSE06 relaxation in our DFT code, 2 runs (285 atoms): 342 to 542 s each on 16 vCPUs (AMD EPYC, Intel Xeon).", "HSE06 single point with a search for lower states in our DFT code, 2 runs (285 atoms): 611 to 638 s each on 32 vCPUs (AMD EPYC).", "HSE06 relaxation in our DFT code (285 atoms): 1,984 s on 32 vCPUs (Intel Xeon).", "HISS single point with a search for lower states in our DFT code, 2 runs (285 atoms): 607 to 832 s each on 32 vCPUs (AMD EPYC).", "TASK single point with a search for lower states in our DFT code, 2 runs (285 atoms): 132 to 263 s each on 16 vCPUs (AMD EPYC, Intel Xeon).", "HSE06 relaxation in our DFT code (570 atoms): 684 s on 60 vCPUs (Intel Xeon).", "HSE06 relaxation in our DFT code (570 atoms): 44 s on one H100."]}